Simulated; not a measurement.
{"material": "amorphous Tm₀.₇Al₀.₃O₀.₉₁N₀.₃₉ on SiGe₃", "family": "amorphous insulators on silicon, germanium and other cubic channels", "design": {"channel": "SiGe3", "host": "Tm", "guest": "Al", "share": 0.3, "nitrogen": 0.3}, "what": "one cell of amorphous Tm₀.₇Al₀.₃O₀.₉₁N₀.₃₉", "formula": "Al14Tm32N18O42", "method": "Quenched from the melt with the learned potential PET-MAD, which also gave the vibrations, and relaxed with its cell in r²SCAN (our DFT code). The gap with vibrations is from one snapshot, so its difference from the gap at rest is noisy. A gap is at Γ. It passes over one filled level for every 20 anions, and up to as many empty ones that are spread over fewer than ten atoms. The optical permittivity is from r²SCAN in VASP.", "check_against_measurements": {"summary": "This method failed its check, against internal photoemission from one group on 12 channels and photoemission from seven groups on silicon. Between channels, a change in the insulator's conduction edge over the channel's valence edge was 0.68 eV off (root mean square), where 0.5 was allowed and predicting no change gives 0.70. A change of insulator was 0.69 eV off for electrons, against 0.64, and 0.87 for holes, against 0.92. Without silica, both were about twice as far off as predicting no change. Against internal photoemission, the conduction edges of insulators other than silica lay 0.5 eV too low on silicon, on average, and 0.5 eV too high on germanium. Barriers for holes were 0.7 eV too high on average, and Al₂O₃'s and HfO₂'s on silicon 0.9 to 2.3 eV too high. Nine of the alloy channels weren't compared, SiGe among them. The channel's gap, which the barrier for electrons subtracts, is unchecked, as are the density, the permittivity and the bonds.", "properties": {}}, "known_limit": "Where our DFT code holds a lanthanide's 4f shell in the core, it uses pslibrary's PAW files with an added f projector. That projector was set by agreement with VASP, so a repeat in VASP isn't wholly independent.", "caveats": ["The learned potential treated Tm as Lu. DFT has Tm with its 4f shell in the core, so the edges leave out any 4f levels.", "By our own rule, a cell is partly crystallised if its cations' strongest Bragg peak is over half a perfect crystal's. Glassy ones have 0.15 to 0.4 of it, and some lie between.", "The hybrid's gaps of these glasses can miss those of real films by about 2 eV either way. Silica's is 9.9 eV against a measured 8.9 (Afanas'ev and Stesmans, 2000)."], "quench_ps": 14.1, "partly_crystallised": false, "density_g_cm3": 7.537, "optical_permittivity_zz": 4.126, "gap_ev": {"r2scan": 2.74, "hse06": 3.527, "dielectric_dependent_pbe0": 4.195, "dielectric_dependent_pbe0_with_vibrations": 4.02}, "cations": {"Al": {"anions_around": 4.143, "median_bond_angstrom": 1.833}, "Tm": {"anions_around": 6.125, "median_bond_angstrom": 2.278}}, "largest_force_left_ev_angstrom": 0.038, "structure_from_learned_potential": {"lattice_angstrom": [[11.368, 0.0, 0.0], [0.0, 11.368, 0.0], [0.0, 0.0, 11.368]], "sites_fractional": [["Tm", 0.0866, 0.6514, 0.7236], ["Tm", 0.4432, 0.4098, 0.5536], ["Al", 0.9506, 0.941, 0.7977], ["Tm", 0.393, 0.2402, 0.3433], ["N", 0.2467, 0.2909, 0.2023], ["Tm", 0.8779, 0.4447, 0.9747], ["Tm", 0.9232, 0.1831, 0.464], ["Tm", 0.9998, 0.7258, 0.0118], ["N", 0.9783, 0.4636, 0.1511], ["O", 0.7568, 0.0714, 0.4311], ["O", 0.7437, 0.3401, 0.0422], ["Tm", 0.6062, 0.2029, 0.0582], ["N", 0.6304, 0.4668, 0.5227], ["Tm", 0.7074, 0.6709, 0.2409], ["N", 0.1174, 0.583, 0.912], ["O", 0.1217, 0.1433, 0.4809], ["O", 0.8349, 0.6178, 0.9244], ["O", 0.712, 0.4899, 0.2521], ["O", 0.4544, 0.6626, 0.6732], ["Tm", 0.2571, 0.2077, 0.6165], ["Tm", 0.2095, 0.8271, 0.2058], ["Al", 0.1852, 0.5306, 0.4995], ["N", 0.7326, 0.2893, 0.3764], ["N", 0.4934, 0.8367, 0.5109], ["O", 0.3273, 0.7564, 0.3364], ["Tm", 0.6834, 0.959, 0.8022], ["Tm", 0.3178, 0.7482, 0.5641], ["Tm", 0.527, 0.8751, 0.0335], ["O", 0.2863, 0.6024, 0.1322], ["Al", 0.4878, 0.6964, 0.8202], ["Al", 0.0113, 0.5749, 0.2722], ["N", 0.857, 0.8561, 0.9004], ["N", 0.045, 0.724, 0.2181], ["N", 0.979, 0.8255, 0.6754], ["N", 0.3538, 0.0484, 0.3787], ["O", 0.9036, 0.5846, 0.3868], ["Al", 0.8151, 0.2224, 0.7702], ["O", 0.3847, 0.9296, 0.1419], ["O", 0.5392, 0.1438, 0.2457], ["Tm", 0.8261, 0.4616, 0.5126], ["Al", 0.2928, 0.2314, 0.0492], ["O", 0.543, 0.6616, 0.3413], ["O", 0.1708, 0.4944, 0.6559], ["O", 0.1269, 0.9655, 0.2997], ["Al", 0.1305, 0.9002, 0.6757], ["Al", 0.7429, 0.7396, 0.9775], ["O", 0.3977, 0.5731, 0.8737], ["Tm", 0.8318, 0.0349, 0.0283], ["O", 0.9807, 0.2178, 0.2876], ["N", 0.6393, 0.7613, 0.8402], ["Al", 0.4511, 0.0096, 0.2576], ["O", 0.0027, 0.3729, 0.4862], ["O", 0.6203, 0.7219, 0.0826], ["O", 0.8335, 0.7508, 0.1178], ["O", 0.2207, 0.9306, 0.5504], ["Tm", 0.8378, 0.3264, 0.2078], ["Tm", 0.4412, 0.0186, 0.5623], ["O", 0.1451, 0.2769, 0.7391], ["Tm", 0.8137, 0.7098, 0.7443], ["O", 0.38, 0.3387, 0.7157], ["N", 0.1004, 0.0066, 0.7935], ["Tm", 0.1271, 0.3213, 0.3506], ["Tm", 0.5849, 0.6558, 0.5438], ["Tm", 0.0051, 0.3782, 0.6781], ["O", 0.9169, 0.5556, 0.6651], ["Tm", 0.4756, 0.2049, 0.806], ["Al", 0.923, 0.8307, 0.2232], ["N", 0.475, 0.2147, 0.5303], ["Tm", 0.0748, 0.0998, 0.1639], ["O", 0.6596, 0.2191, 0.7702], ["O", 0.8331, 0.8306, 0.3491], ["O", 0.9581, 0.1721, 0.0337], ["Tm", 0.6633, 0.2065, 0.5666], ["O", 0.9539, 0.9548, 0.1408], ["Al", 0.2019, 0.019, 0.4209], ["Al", 0.6302, 0.4178, 0.363], ["O", 0.9188, 0.3191, 0.8416], ["Al", 0.4735, 0.8015, 0.3582], ["N", 0.8472, 0.2675, 0.619], ["Tm", 0.3679, 0.5669, 0.2978], ["O", 0.7591, 0.1378, 0.1755], ["N", 0.4386, 0.2406, 0.9841], ["O", 0.1513, 0.5148, 0.3408], ["Tm", 0.2561, 0.962, 0.9025], ["O", 0.2697, 0.3425, 0.4756], ["O", 0.4052, 0.8142, 0.9038], ["Tm", 0.9363, 0.7419, 0.4879], ["O", 0.1984, 0.3363, 0.963], ["O", 0.5675, 0.9056, 0.2891], ["O", 0.2235, 0.7842, 0.7336], ["N", 0.7525, 0.7399, 0.5639], ["Tm", 0.0789, 0.1824, 0.8921], ["O", 0.6267, 0.0169, 0.6243], ["N", 0.2025, 0.0999, 0.0173], ["Al", 0.6897, 0.1463, 0.3104], ["O", 0.3395, 0.5679, 0.4883], ["O", 0.4768, 0.4112, 0.3358], ["Tm", 0.2783, 0.6801, 0.9639], ["O", 0.1242, 0.675, 0.5266], ["O", 0.3593, 0.0729, 0.7302], ["N", 0.6327, 0.026, 0.9721], ["Tm", 0.2665, 0.4397, 0.8202], ["O", 0.8535, 0.0721, 0.8086], ["Tm", 0.1635, 0.4559, 0.098], ["Tm", 0.6872, 0.9008, 0.475], ["O", 0.168, 0.8274, 0.0128]]}, "structure_after_r2scan": {"lattice_angstrom": [[11.319, -0.072, -0.144], [-0.072, 11.396, 0.038], [-0.144, 0.038, 11.459]], "sites_fractional": [["Tm", 0.0929, 0.6471, 0.7255], ["Tm", 0.4424, 0.4065, 0.5589], ["Al", 0.9526, 0.9393, 0.7992], ["Tm", 0.39, 0.2357, 0.3435], ["N", 0.2381, 0.2798, 0.205], ["Tm", 0.8772, 0.4439, 0.9691], ["Tm", 0.9222, 0.1833, 0.4622], ["Tm", 0.0022, 0.715, 0.0179], ["N", 0.9738, 0.4766, 0.1474], ["O", 0.7566, 0.0705, 0.4278], ["O", 0.7386, 0.3462, 0.0412], ["Tm", 0.6002, 0.2098, 0.0617], ["N", 0.6299, 0.4618, 0.5233], ["Tm", 0.7114, 0.6724, 0.2416], ["N", 0.1187, 0.577, 0.9142], ["O", 0.1264, 0.1467, 0.4763], ["O", 0.8341, 0.6178, 0.9223], ["O", 0.7093, 0.4906, 0.2584], ["O", 0.4547, 0.668, 0.6754], ["Tm", 0.2564, 0.2039, 0.6224], ["Tm", 0.2087, 0.8429, 0.2048], ["Al", 0.1926, 0.5218, 0.5039], ["N", 0.7282, 0.289, 0.3757], ["N", 0.4945, 0.8348, 0.5062], ["O", 0.328, 0.7559, 0.3237], ["Tm", 0.6854, 0.9575, 0.8014], ["Tm", 0.3165, 0.7467, 0.5657], ["Tm", 0.5308, 0.8791, 0.0352], ["O", 0.2891, 0.5854, 0.1295], ["Al", 0.4887, 0.6984, 0.8223], ["Al", 0.0167, 0.5807, 0.272], ["N", 0.855, 0.8589, 0.8991], ["N", 0.0486, 0.7299, 0.219], ["N", 0.9805, 0.8251, 0.6766], ["N", 0.3521, 0.0406, 0.373], ["O", 0.9078, 0.5851, 0.3829], ["Al", 0.8172, 0.2217, 0.7655], ["O", 0.3829, 0.9368, 0.1318], ["O", 0.5356, 0.145, 0.2456], ["Tm", 0.8279, 0.4663, 0.5099], ["Al", 0.2869, 0.2266, 0.052], ["O", 0.5455, 0.6627, 0.3399], ["O", 0.1803, 0.4931, 0.6628], ["O", 0.1165, 0.9686, 0.3037], ["Al", 0.1332, 0.9003, 0.6789], ["Al", 0.745, 0.7409, 0.9745], ["O", 0.4009, 0.5724, 0.8737], ["Tm", 0.83, 0.0444, 0.0271], ["O", 0.9742, 0.2281, 0.2891], ["N", 0.6409, 0.7638, 0.8384], ["Al", 0.4488, 0.0092, 0.2535], ["O", 0.0036, 0.3766, 0.4885], ["O", 0.6239, 0.7255, 0.0802], ["O", 0.8372, 0.7504, 0.1155], ["O", 0.2206, 0.9338, 0.5522], ["Tm", 0.8324, 0.3369, 0.2088], ["Tm", 0.4403, 0.0152, 0.5616], ["O", 0.1475, 0.2739, 0.7428], ["Tm", 0.817, 0.7104, 0.7423], ["O", 0.3848, 0.3312, 0.7196], ["N", 0.1032, 0.0051, 0.7954], ["Tm", 0.1256, 0.3243, 0.3546], ["Tm", 0.5806, 0.6523, 0.5433], ["Tm", 0.0086, 0.3787, 0.679], ["O", 0.9206, 0.5558, 0.6642], ["Tm", 0.4813, 0.1955, 0.8102], ["Al", 0.9249, 0.8346, 0.2217], ["N", 0.4673, 0.2115, 0.5287], ["Tm", 0.0717, 0.1108, 0.1698], ["O", 0.6622, 0.2227, 0.7627], ["O", 0.8343, 0.8277, 0.3458], ["O", 0.9556, 0.1819, 0.0364], ["Tm", 0.6617, 0.2075, 0.5628], ["O", 0.9477, 0.9627, 0.1433], ["Al", 0.2003, 0.0193, 0.4209], ["Al", 0.6261, 0.4167, 0.365], ["O", 0.9192, 0.3194, 0.8378], ["Al", 0.4736, 0.7998, 0.3549], ["N", 0.8512, 0.2641, 0.6162], ["Tm", 0.3651, 0.566, 0.2993], ["O", 0.7542, 0.1434, 0.1731], ["N", 0.4293, 0.2426, 0.9817], ["O", 0.1554, 0.5161, 0.3398], ["Tm", 0.2568, 0.9594, 0.912], ["O", 0.2636, 0.3532, 0.4852], ["O", 0.4083, 0.8127, 0.907], ["Tm", 0.9394, 0.7398, 0.4874], ["O", 0.1923, 0.3297, 0.9658], ["O", 0.5649, 0.9054, 0.2837], ["O", 0.2268, 0.7848, 0.7328], ["N", 0.754, 0.7337, 0.5589], ["Tm", 0.0734, 0.1795, 0.8917], ["O", 0.6298, 0.0155, 0.6203], ["N", 0.1951, 0.0949, 0.0228], ["Al", 0.6899, 0.1472, 0.308], ["O", 0.3461, 0.5702, 0.4899], ["O", 0.4724, 0.4087, 0.3359], ["Tm", 0.2823, 0.6745, 0.9685], ["O", 0.1285, 0.667, 0.5284], ["O", 0.362, 0.0698, 0.7288], ["N", 0.6261, 0.0371, 0.9625], ["Tm", 0.275, 0.4287, 0.8275], ["O", 0.8589, 0.0752, 0.8126], ["Tm", 0.1592, 0.4496, 0.0981], ["Tm", 0.6873, 0.8988, 0.4725], ["O", 0.1691, 0.8207, 0.0143]]}, "run_times": ["r²SCAN and HSE06 on the channel's crystal in our DFT code (8 atoms): 227 s on 16 vCPUs (AMD EPYC).", "melt, quench and vibrations of the glass with PET-MAD, 6 runs (106 atoms): 1,789 to 2,173 s each on 4 vCPUs (AMD EPYC).", "r²SCAN relaxation of the glass in our DFT code, 6 runs (106 atoms): 152 to 330 s each on 16 vCPUs (AMD EPYC, Intel Xeon).", "levels of the glass in our DFT code, once with HSE06 and twice with dielectric-dependent PBE0, 6 runs (106 atoms): 190 to 588 s each on 16 vCPUs (AMD EPYC, Intel Xeon).", "melt and quench of the insulator on the channel with PET-MAD, 10 runs (231 atoms): 570 to 1,096 s each on 16 vCPUs (AMD EPYC, Intel Xeon).", "r²SCAN relaxation of the stack in our DFT code, 10 runs (231 atoms): 243 to 454 s each on 16 vCPUs (AMD EPYC)."]}